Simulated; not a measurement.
{"material": "Cu(001) on BaSO₄(100) (baryte structure)", "family": "metal films on oxides and halides", "design": {"metal": "Cu(001)", "substrate": "BaSO4(100)"}, "interface": "Cu(001) on BaSO₄(100) (baryte structure)", "metal_structure": "fcc", "model": "A clean film on a clean face, at 0 K. It is strained to a common cell with at least six of its atoms to a layer, and never to a smaller one or a multiple of that, even where the two lattices match, so it usually meets the face at many different sites. The work of adhesion is the work to part them, or twice the metal's surface energy if that is less. The contact angle follows from it by the Young–Dupré equation.", "method": "r²SCAN+rVV10 with PAW at 450 eV, in the DFT code. The learned potential PET-MAD searched for the face's reconstruction and the film's placing, and DFT relaxed the lowest that it found, with the ceramic's lower half held and the film's outer layers rigid. There is no dipole correction. Each material's crystal and surface energy, and an insulator's band edges, were calculated once beforehand, and aren't among this design's timed runs.", "check_against_measurements": {"summary": "The work of adhesion was compared with published wetting, mostly read at second hand (Harding 1970, Ogino 1973, Li 1992, Gladkikh 2015, and others). Nearly all is of liquid drops, whose works were divided by 0.78, the median ratio of the liquids' measured tensions to the calculated surface energies. On 46 pairs, changes were 0.73 J/m² off, against 0.84 for predicting none, but changes of substrate alone were no better than predicting none, and Fe, Co and Ni on silica came out about 1 J/m² too low. So the least change is supported only for a change of metal. A single contact angle, fitted to all pairs, does better, at 0.60. Pairs that reacted in the laboratory were left out, though some are allowed here, such as Ti on MgO. The angle was not scored, and the height and the barrier are unchecked. Three pairs that were found later, on Y₂O₃ and BaTiO₃, were missed by 0.4 to 0.6 J/m², and leave those figures nearly as they are. Only 16 of the listed crystals were compared, so the rest are unchecked, as are films of Sb, Bi and compounds.", "properties": {"work of adhesion": {"bar": "missed, with an error in a change of 0.73 J/m² where at most 0.45 was allowed, and 73% of signs right where 80% were needed", "least_change_taken_as_resolved": "0.8 J/m²"}}, "failed": {"a work of adhesion's change between two substrates": "an error in a change of 0.68 J/m², against a bar of 0.45 and 0.60 for predicting no change"}}, "work_of_adhesion_J_per_m2": 0.52, "work_to_part_J_per_m2": 0.52, "work_to_part_before_sides_relax_J_per_m2": 0.61, "work_to_part_by_PET_MAD_J_per_m2": 0.44, "given_back_as_sides_relax_J_per_m2": {"film": 0.02, "ceramic": 0.07}, "contact_angle_degrees": 138, "metal_surface_energy_J_per_m2": 2.02, "ceramic_surface_energy_mean_of_both_faces_J_per_m2": 0.85, "first_layer_above_highest_ceramic_atom_angstrom": 1.69, "first_layer_to_nearest_ceramic_atom": {"Cu–S": {"least_angstrom": 3.02, "mean_angstrom": 3.89, "film_atoms": 12, "film_atoms_near_the_least": 3, "near_means_within_angstrom": 0.35}, "Cu–O": {"least_angstrom": 2.11, "mean_angstrom": 2.91, "film_atoms": 12, "film_atoms_near_the_least": 4, "near_means_within_angstrom": 0.35}, "Cu–Ba": {"least_angstrom": 3.63, "mean_angstrom": 4.3, "film_atoms": 12, "film_atoms_near_the_least": 4, "near_means_within_angstrom": 0.35}}, "in_the_top_angstrom_of_a_cell_of_the_bare_face": "1 O", "area_angstrom2": 77.1, "film_principal_strains": [0.0125, 0.0006], "angle_as_laid_between_film_shortest_in_plane_bond_and_face_shortest_repeat_degrees": 44.7, "k_mesh": [4, 3, 1], "electron_barrier_with_HSE06_edges_eV": 3.11, "ceramic_HSE06_gap_on_its_mesh_eV": 8.26, "barrier_range_over_the_middle_atoms_eV": 0.28, "barrier_definition": "The bulk's HSE06 conduction edge, lined up on the electrostatic potential at the slab's middle atoms, less the slab's r²SCAN+rVV10 Fermi level. The range is the span of those atoms' line-ups. That span is between single sites of a thin, relaxed slab, and isn't the mean's error. In 173 test designs the innermost atoms alone moved the mean by at most about 0.25 eV.", "bulk_HSE06_and_r2SCAN_edges_seconds_on_16_CPUs": 94, "crystals": ["BaSO₄ is indexed in Pnma, with a = 8.848 Å, b = 5.408 Å, c = 7.126 Å, as DFT relaxed it. It started from the Crystallography Open Database's entry 8107510, which PET-MAD relaxed first."], "structure_relaxed_by_PET_MAD": {"cell_angstrom": [[0.0, 7.126, 0.0], [-10.816, 0.0, 0.0], [0.0, 0.0, 27.881]], "elements": ["S", "S", "O", "O", "O", "O", "O", "O", "Ba", "Ba", "O", "O", "O", "O", "Ba", "Ba", "O", "O", "O", "O", "O", "O", "S", "S", "S", "S", "O", "O", "O", "O", "O", "O", "Ba", "Ba", "O", "O", "O", "O", "Ba", "Ba", "O", "O", "O", "O", "O", "O", "S", "S", "Cu", "Cu", "Cu", "Cu", "Cu", "Cu", "Cu", "Cu", "Cu", "Cu", "Cu", "Cu", "Cu", "Cu", "Cu", "Cu", "Cu", "Cu", "Cu", "Cu", "Cu", "Cu", "Cu", "Cu", "Cu", "Cu", "Cu", "Cu", "Cu", "Cu", "Cu", "Cu", "Cu", "Cu", "Cu", "Cu", "Cu", "Cu", "Cu", "Cu", "Cu", "Cu", "Cu", "Cu", "Cu", "Cu", "Cu", "Cu"], "positions_angstrom": [[-4.054, 5.876, 6.717], [-9.462, 5.876, 6.717], [-5.244, 4.978, 6.866], [-10.652, 4.978, 6.866], [-2.865, 4.976, 6.866], [-8.273, 4.976, 6.866], [-9.462, 6.646, 5.5], [-4.054, 6.646, 5.5], [-4.055, 2.591, 7.662], [-9.463, 2.591, 7.662], [-4.053, 6.825, 7.903], [-9.461, 6.825, 7.903], [-1.352, 3.179, 8.774], [-6.76, 3.179, 8.774], [-1.351, 5.976, 8.832], [-6.759, 5.976, 8.832], [-4.056, 4.3, 9.707], [-9.464, 4.3, 9.707], [-0.148, 1.333, 9.748], [-5.556, 1.333, 9.748], [-2.555, 1.333, 9.748], [-7.963, 1.333, 9.748], [-1.352, 2.202, 9.893], [-6.76, 2.202, 9.893], [-4.07, 4.894, 11.048], [-9.484, 4.859, 11.064], [-5.281, 5.735, 11.242], [-10.692, 5.707, 11.256], [-2.872, 5.763, 11.247], [-8.281, 5.716, 11.288], [-1.357, 2.859, 11.21], [-6.754, 2.848, 11.216], [-4.047, 1.134, 11.977], [-9.464, 1.081, 11.991], [-4.054, 3.884, 12.15], [-9.495, 3.827, 12.145], [-1.201, 0.365, 12.808], [-6.691, 0.268, 13.004], [-1.453, 4.583, 13.287], [-6.777, 4.542, 13.307], [-2.363, 2.062, 14.09], [-7.938, 2.09, 14.024], [-2.083, -0.226, 14.921], [-6.797, 0.426, 15.384], [-0.153, 1.311, 14.774], [-5.534, 2.102, 14.105], [-1.446, 0.903, 14.173], [-6.734, 1.237, 14.134], [-12.849, 6.72, 16.98], [-12.822, 10.354, 17.073], [-14.63, 8.584, 17.095], [-16.389, 6.702, 17.018], [-14.627, 12.057, 17.088], [-16.427, 10.362, 17.08], [-18.277, 8.571, 17.072], [-20.049, 6.682, 17.108], [-18.223, 12.063, 17.108], [-20.008, 10.389, 17.06], [-10.949, 8.581, 16.934], [-11.022, 12.064, 17.072], [-11.045, 6.783, 18.766], [-11.018, 10.286, 18.788], [-12.793, 8.519, 18.762], [-14.617, 6.765, 18.773], [-12.814, 12.126, 18.8], [-14.615, 10.312, 18.823], [-16.428, 8.526, 18.794], [-18.227, 6.762, 18.813], [-16.422, 12.122, 18.812], [-18.228, 10.289, 18.816], [-20.049, 8.537, 18.773], [-20.043, 12.096, 18.834], [-12.82, 6.756, 20.601], [-12.82, 10.319, 20.601], [-14.623, 8.538, 20.601], [-16.426, 6.756, 20.601], [-14.623, 12.101, 20.601], [-16.426, 10.319, 20.601], [-18.228, 8.538, 20.601], [-20.031, 6.756, 20.601], [-18.228, 12.101, 20.601], [-20.031, 10.319, 20.601], [-11.018, 8.538, 20.601], [-11.018, 12.101, 20.601], [-11.018, 6.756, 22.381], [-11.018, 10.319, 22.381], [-12.82, 8.538, 22.381], [-14.623, 6.756, 22.381], [-12.82, 12.101, 22.381], [-14.623, 10.319, 22.381], [-16.426, 8.538, 22.381], [-18.228, 6.756, 22.381], [-16.426, 12.101, 22.381], [-18.228, 10.319, 22.381], [-20.031, 8.538, 22.381], [-20.031, 12.101, 22.381]]}, "structure_relaxed_by_DFT": {"cell_angstrom": [[0.0, 7.126, 0.0], [-10.816, 0.0, 0.0], [0.0, 0.0, 27.881]], "elements": ["S", "S", "O", "O", "O", "O", "O", "O", "Ba", "Ba", "O", "O", "O", "O", "Ba", "Ba", "O", "O", "O", "O", "O", "O", "S", "S", "S", "S", "O", "O", "O", "O", "O", "O", "Ba", "Ba", "O", "O", "O", "O", "Ba", "Ba", "O", "O", "O", "O", "O", "O", "S", "S", "Cu", "Cu", "Cu", "Cu", "Cu", "Cu", "Cu", "Cu", "Cu", "Cu", "Cu", "Cu", "Cu", "Cu", "Cu", "Cu", "Cu", "Cu", "Cu", "Cu", "Cu", "Cu", "Cu", "Cu", "Cu", "Cu", "Cu", "Cu", "Cu", "Cu", "Cu", "Cu", "Cu", "Cu", "Cu", "Cu", "Cu", "Cu", "Cu", "Cu", "Cu", "Cu", "Cu", "Cu", "Cu", "Cu", "Cu", "Cu"], "positions_angstrom": [[-4.054, 5.876, 6.717], [-9.462, 5.876, 6.717], [-5.244, 4.978, 6.866], [-10.652, 4.978, 6.866], [-2.865, 4.976, 6.866], [-8.273, 4.976, 6.866], [-9.462, 6.646, 5.5], [-4.054, 6.646, 5.5], [-4.055, 2.591, 7.662], [-9.463, 2.591, 7.662], [-4.053, 6.825, 7.903], [-9.461, 6.825, 7.903], [-1.352, 3.179, 8.774], [-6.76, 3.179, 8.774], [-1.351, 5.976, 8.832], [-6.759, 5.976, 8.832], [-4.056, 4.3, 9.707], [-9.464, 4.3, 9.707], [-0.148, 1.333, 9.748], [-5.556, 1.333, 9.748], [-2.555, 1.333, 9.748], [-7.963, 1.333, 9.748], [-1.352, 2.202, 9.893], [-6.76, 2.202, 9.893], [-4.062, 4.881, 11.058], [-9.48, 4.844, 11.075], [-5.27, 5.731, 11.232], [-10.681, 5.699, 11.253], [-2.86, 5.734, 11.243], [-8.271, 5.692, 11.285], [-1.357, 2.883, 11.186], [-6.752, 2.868, 11.193], [-4.051, 1.112, 11.995], [-9.474, 1.058, 12.031], [-4.065, 3.866, 12.144], [-9.499, 3.804, 12.134], [-1.282, 0.404, 12.605], [-6.694, 0.326, 12.854], [-1.409, 4.552, 13.41], [-6.717, 4.581, 13.406], [-2.369, 2.064, 13.993], [-7.918, 2.134, 13.927], [-2.051, -0.226, 14.752], [-6.858, 0.374, 15.23], [-0.119, 1.301, 14.517], [-5.524, 2.081, 14.058], [-1.444, 0.908, 13.995], [-6.742, 1.244, 14.03], [-12.854, 6.71, 16.856], [-12.833, 10.341, 16.93], [-14.64, 8.57, 16.948], [-16.384, 6.681, 16.892], [-14.643, 12.038, 16.892], [-16.442, 10.347, 16.929], [-18.302, 8.564, 16.951], [-20.07, 6.66, 16.942], [-18.246, 12.041, 16.95], [-20.05, 10.366, 16.925], [-10.975, 8.562, 16.861], [-11.03, 12.052, 16.926], [-11.054, 6.756, 18.622], [-11.038, 10.286, 18.653], [-12.815, 8.51, 18.613], [-14.63, 6.744, 18.622], [-12.835, 12.106, 18.642], [-14.632, 10.302, 18.664], [-16.443, 8.513, 18.633], [-18.239, 6.739, 18.65], [-16.436, 12.098, 18.656], [-18.244, 10.284, 18.665], [-20.057, 8.514, 18.634], [-20.051, 12.086, 18.679], [-12.835, 6.74, 20.421], [-12.835, 10.303, 20.421], [-14.638, 8.521, 20.421], [-16.44, 6.74, 20.421], [-14.638, 12.084, 20.421], [-16.44, 10.303, 20.421], [-18.243, 8.521, 20.421], [-20.046, 6.74, 20.421], [-18.243, 12.084, 20.421], [-20.046, 10.303, 20.421], [-11.032, 8.521, 20.421], [-11.032, 12.084, 20.421], [-11.032, 6.74, 22.201], [-11.032, 10.303, 22.201], [-12.835, 8.521, 22.201], [-14.638, 6.74, 22.201], [-12.835, 12.084, 22.201], [-14.638, 10.303, 22.201], [-16.44, 8.521, 22.201], [-18.243, 6.74, 22.201], [-16.44, 12.084, 22.201], [-18.243, 10.303, 22.201], [-20.046, 8.521, 22.201], [-20.046, 12.084, 22.201]]}, "run_times": ["search of a film's placings with PET-MAD (96 atoms): 134 s on 16 vCPUs (AMD EPYC).", "r²SCAN+rVV10 relaxation of a slab, 5 runs (48 to 96 atoms): 35 to 423 s each on 16 vCPUs (AMD EPYC, Intel Xeon).", "r²SCAN+rVV10 levels of a slab (96 atoms): 125 s on 16 vCPUs (AMD EPYC)."]}